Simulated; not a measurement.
{"formula": "Pd3Cu2Au3", "space_group": "Immm", "property": "Bader charges", "method": {"name": "r²SCAN, with Bader's analysis of the density", "program": "our DFT code", "known_error": "In our tests on over 100 crystals, our DFT code's and VASP's mean charges of an element differed by 0.01 e in the median, and by about 0.3 e at most, in perchlorates, where our DFT code's match a calculation with all the electrons."}, "notes": ["Sites are numbered by element in the order of the structure's list, and are given only where an element's atoms differ by 0.05 e or more.", "A Bader charge is not an oxidation state: in a salt it's usually smaller, and in an alloy it also counts how the atoms share the space.", "Our own script averages the atoms' charges, and gives any maximum of the density on a bond between two like atoms of a non-metal or metalloid to those atoms.", "Electrons between the atoms, as in an electride, count as an atom's unless the density has a maximum there.", "The values leave out spin–orbit coupling."], "structure": {"cell": {"a": 3.933, "b": 4.04, "c": 15.104}, "sites": [["Pd", "2a", 0, 0, 0], ["Pd", "4j", 0.5, 0, 0.364], ["Cu", "4i", 0, 0, 0.2506], ["Au", "2c", 0.5, 0.5, 0], ["Au", "4j", 0.5, 0, 0.1358]], "relaxed_in": "r²SCAN", "starting_structure": "a calculated one from the Open Quantum Materials Database"}, "values": {"mean_charges_e": {"Pd": -0.02, "Cu": 0.34, "Au": -0.2}, "charges_of_unlike_sites_e": {"Pd1": 0.06, "Pd2": -0.06, "Au1": -0.11, "Au2": -0.25}, "mean_basin_volumes_Å3": {"Pd": 15.3, "Cu": 10.8, "Au": 17.5}}, "ground_state": {"method": "r²SCAN", "program": "our DFT code", "energy_above_hull_meV_per_atom": 0, "magnetic_order": "none"}, "run_times": {"this_property": ["Our DFT code, r²SCAN single point with Bader charges (8 atoms, 800 k-points): 43 s on 4 vCPUs (AMD EPYC)."]}}